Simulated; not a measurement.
{"formula": "C8H18N2O4", "space_group": "P-1", "property": "band gap under pressure", "method": {"name": "r²SCAN+rVV10, from cells of slightly less and more volume with the shape and atoms relaxed, at 0 K", "program": "dft", "known_error": "In our tests of r²SCAN on nine mostly stiff crystals without moments, the gap's dE/d ln V was on average 1.0 eV from the measured one and its dE/dP 7 meV per GPa, though a soft crystal's error per GPa can be many times that."}, "notes": ["Its molecules, chains or layers are only weakly bound to one another, so the modulus, and any slope per GPa, is rough.", "The remaining notes are on the crystal's structure and ground state.", "In a crystal of molecules, the gap in r²SCAN+rVV10 was typically 35 to 45% narrower than by G₀W₀ in our tests."], "caution": "Some of these results are doubtful; see the notes after them.", "values": {"gap_slope_with_pressure_meV_per_GPa": -34.2, "gap_slope_with_log_volume_eV": 0.57, "least_direct_gap_slope_with_log_volume_eV": 0.99, "hydrostatic_bulk_modulus_GPa": 16.8}, "structure": {"cell": {"a": 5.706, "b": 6.73, "c": 7.316, "alpha": 117.12, "beta": 99.74, "gamma": 91.49}, "sites": [["C", "2i", 0.0288, 0.1486, 0.3261], ["C", "2i", 0.108, 0.7174, 0.5053], ["C", "2i", 0.4241, 0.3274, 0.0493], ["C", "2i", 0.4658, 0.7259, 0.1397], ["H", "2i", 0.031, -0.0199, 0.3134], ["H", "2i", 0.0598, 0.8676, 0.825], ["H", "2i", 0.2135, 0.224, 0.3647], ["H", "2i", 0.2296, 0.3201, 0.0107], ["H", "2i", 0.2711, 0.7185, 0.1002], ["H", "2i", 0.2946, 0.4278, 0.7343], ["H", "2i", 0.4379, 0.602, 0.3492], ["H", "2i", 0.4712, 0.2134, 0.1143], ["H", "2i", 0.4617, 0.1067, 0.7338], ["O", "2i", 0.0031, 0.3871, 0.6833], ["O", "2i", 0.3312, 0.7236, 0.561], ["N", "2i", 0.483, 0.4415, 0.7839]], "relaxed_in": "r²SCAN+rVV10", "starting_structure": "a measured one from the Crystallography Open Database"}, "ground_state": {"method": "r²SCAN+rVV10", "program": "dft", "energy_above_hull_meV_per_atom": 93, "band_gap_eV": 5.44, "magnetic_order": "none"}, "notes_on_the_results": {"notes": ["With 2% less and more volume (steps of 0.02 in ln V), and the shape and atoms relaxed, the pressure changes by +0.36 and −0.31 GPa, which is a bulk modulus of 16.8 GPa. Each 1% of volume changes a by 0.24%, b by 0.52% and c by 0.30%, and the angles too.", "The r²SCAN+rVV10 gap changes by −12 meV when squeezed and by +11 meV when stretched, so dE/d ln V is 0.57 eV and dE/dP is −34.2 meV per GPa.", "The least direct gap changes by −20 meV when squeezed and by +20 meV when stretched, so its dE/d ln V is 0.99 eV and its dE/dP is −58.7 meV per GPa.", "A slope of under 1 eV in the volume is within the method's error, so even its sign is unsure.", "The remaining notes are on the crystal's structure and ground state.", "Its volume ends 6% smaller than in the measured structure from which it began. The calculation leaves out thermal and zero-point expansion."]}, "run_times": {"this_property": ["r²SCAN+rVV10 relaxation in a fixed cell, 11 runs (32 atoms, 180 k-points): from 10 s (2 steps) to 46 s (8 steps) on 16 vCPUs, summing to 3.9 min.", "r²SCAN+rVV10 single point with band energies, 3 runs (32 atoms, bands at 80 k-points): from 7 s (48 k-points) to 7 s (36 k-points) on 16 vCPUs (AMD EPYC), summing to 21 s.", "Together these used 69 vCPU-minutes."]}}